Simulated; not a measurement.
{"formula": "MoFeRhPt", "space_group": "I-4m2", "property": "plasma frequency and Fermi velocity", "method": {"name": "r²SCAN", "program": "The DFT code and BoltzTraP2 26.3.1", "known_error": "In our tests on 28 metals, its plasma frequencies missed the measured ones by 13% in the median and were mostly too high, most of all in the magnets Fe and FeSn, at 1.7 and 2.6 times the measured."}, "notes": ["BoltzTraP2 interpolated the bands from 301 irreducible k-points. The sums over the Fermi surface are at 300 K, without spin–orbit coupling. The plasma frequency is Drude's, unscreened. All electrons are taken to have one mean free path λ, which isn't calculated. Correlations that make electrons heavier are left out.", "These are the figures of the magnetic order that is given, and can change much with that order.", "The remaining notes are on the crystal's structure and ground state.", "r²SCAN puts the magnetic metals Cr, Fe and Co too low in energy beside many of their compounds, so one that has been made can seem unstable, most of all where that element is among its competing phases.", "r²SCAN can give a metal moments that are too large, or that the real one lacks, and can choose the wrong order."], "values": {"plasma_frequency_eV": 4.67, "rms_fermi_velocity_1e5_m_per_s": 4.73, "resistivity_times_mean_free_path_1e-16_ohm_m2": 11.8, "lowest_plasma_frequency_eV": 4.67, "highest_plasma_frequency_eV": 4.69, "resistivity_times_mean_free_path_along_best_axis_1e-16_ohm_m2": 11.4, "resistivity_times_mean_free_path_along_worst_axis_1e-16_ohm_m2": 12.0, "spin_polarisation_of_current_percent": -14}, "structure": {"cell": {"a": 3.838, "c": 7.672}, "sites": [["Mo", "2a", 0, 0, 0], ["Fe", "2b", 0, 0, 0.5], ["Rh", "2c", 0, 0.5, 0.25], ["Pt", "2d", 0, 0.5, 0.75]], "relaxed_in": "r²SCAN", "starting_structure": "a calculated one from the Alexandria database"}, "ground_state": {"method": "r²SCAN", "program": "dft", "energy_above_hull_meV_per_atom": 43, "magnetic_order": "ferrimagnetic"}, "notes_on_the_results": {"notes": ["The plasma frequency is 4.67 eV in the ab plane and 4.69 along c, with a root mean square of 4.67.", "The resistivity times λ is 12.0 × 10⁻¹⁶ Ω m² in the ab plane and 11.4 along c, with a harmonic mean of 11.8.", "The mean plasma frequency is 3.07 eV for the majority spin and 3.52 eV for the minority spin, which add in squares. In these sums the two spins have 0.19 and 0.34 states per eV and atom, with root-mean-square velocities of 5.24 and 4.43 × 10⁵ m/s. With one relaxation time, the current's spin polarisation is 14%, in favour of the minority spin."]}, "run_times": {"this_property": ["r²SCAN single point with band energies, 3 runs (4 atoms, 3,456 k-points, spin-polarised): from 15 s (bands at 163 k-points) to 18 s (bands at 320 k-points) on 16 vCPUs (AMD EPYC), summing to 50 s.", "BoltzTraP2, band interpolation and Boltzmann transport, 2 runs (4 atoms, 10 bands): 14 s (163 irreducible k-points) and 14 s (301 irreducible k-points) on 4 vCPUs (AMD EPYC).", "Together these used 15 vCPU-minutes."]}}